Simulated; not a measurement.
{"formula": "ZnInGeAs3", "space_group": "Cm", "property": "point defect", "of": {"defect": "Ge on In's site"}, "method": {"name": "HSE06 supercell at one k-point, with the atoms held where r²SCAN+rVV10 left them after a search in PBEsol, and corrected for its size", "program": "VASP 6.6.1, with our DFT code for the band gap and the permittivities, and pydefect 0.10.1 for the correction", "known_error": "This sort of defect wasn't checked systematically, but donors' levels deeper than 0.1 eV were 0.3 eV from measured ones on average, and anion vacancies' 0.5 eV; those tests had no host whose gap r²SCAN closes."}, "notes": ["Charges from +1 to −1 were calculated, in a supercell of 48 atoms whose images lie 10.0 Å apart. There, at one mean-value k-point, away from Γ, VASP relaxed twelve defect structures with PBEsol, and then, with r²SCAN+rVV10, the best at each charge that the defect held. A relaxation stops, often at its first step in the second functional, once it is predicted to gain under 4 meV more in the first or 8 meV in the second, and that gain is counted. One that runs out of steps may have up to 50 meV left. The size correction (after Kumagai and Oba) uses a static permittivity of 14.4 to 15.1 by axis, from our DFT code's perturbation theory with r²SCAN. That functional gives this crystal next to no gap, so the permittivity is a rough one, from a coarse k-mesh that avoids the points of high symmetry.", "A shallow level's depth isn't the hybrid's own, since the model takes its mass and permittivity from the study in r²SCAN."], "caution": "Some of these results are doubtful; see the notes after them.", "values": {"host_band_gap_eV": 0.3, "stable_charges": [1, 0], "transition_levels": [{"charges": "+1/0", "above_valence_band_eV": 0.3, "below_conduction_band_eV": 0.0, "kind": "shallow donor"}]}, "structure": {"cell": {"a": 13.531, "b": 4.082, "c": 5.804, "beta": 115.29}, "sites": [["Zn", "2a", 0, 0, 0], ["In", "2a", 0.3321, 0, 0.3172], ["Ge", "2a", 0.662, 0, 0.6373], ["As", "2a", 0.1545, 0, 0.8793], ["As", "2a", 0.5065, 0, 0.229], ["As", "2a", 0.8328, 0, 0.5982]], "relaxed_in": "r²SCAN+rVV10", "starting_structure": "a calculated one from the Alexandria database"}, "ground_state": {"method": "r²SCAN+rVV10", "program": "our DFT code", "energy_above_hull_meV_per_atom": 26, "magnetic_order": "none"}, "notes_on_the_results": {"notes": ["VASP then ran HSE06 on two of the defect's structures and on the perfect cell, with the atoms held. Those are the states that were stable in r²SCAN or might become so, and the hybrid hasn't tested any other charge. The valence-band top is the perfect cell's highest level, moved by r²SCAN's step from its k-point to the true top, and the gap of 0.3 eV is HSE06's by our DFT code.", "As the Fermi level rises through the gap, the defect's charge goes from +1 to 0. (+1/0) is shallow: no deeper state of its electron was found, and a hydrogen-like model with a calculated band mass of 0.069 free-electron masses binds it by under 0.01 eV. No negative state was found to be stable in the gap.", "Counting from the valence-band top, the study from r²SCAN+rVV10's energies, in the same gap, has (+1/0) shallow, under 0.01 eV from the conduction-band bottom by a hydrogen-like model.", "At a charge of +1, it has 4 As at 2.46 to 2.52 Å, where In had 4 As at 2.61 to 2.65 Å.", "With so narrow a gap in r²SCAN the bands are far from parabolic, so the band mass is rough, and so is a shallow level's depth. Only the nearest neighbours are listed, so longer bonds may be left out.", "In r²SCAN+rVV10 the crystal's bands meet or nearly do, so its step to the valence-band top is rough.", "The remaining notes are on the crystal's structure and ground state.", "The ground state's bands, in r²SCAN+rVV10, touch or overlap only slightly, and that functional can close a real gap."]}, "run_times": {"this_property": ["Our DFT code, r²SCAN single point, 2 runs (6 atoms): 9 s (64 k-points) and 33 s (576 k-points) on 4 vCPUs.", "Our DFT code, r²SCAN single point with band energies, 2 runs (6 atoms, 320 k-points): 16 s (bands at 414 k-points) and 26 s (bands at 1,353 k-points) on 16 vCPUs (AMD EPYC).", "Our DFT code, r²SCAN single point with band energies, 2 runs (6 atoms): 9 s (135 k-points, bands at 4 k-points) and 12 s (320 k-points, bands at 15 k-points) on 4 vCPUs (AMD EPYC).", "Our DFT code, HSE06 single point with band energies, 4 runs (6 atoms, 135 k-points): from 96 s (bands at 4 k-points) to 2.7 min (bands at 6 k-points) on 16 vCPUs (AMD EPYC), summing to 9.1 min.", "Our DFT code, r²SCAN DFPT permittivity and Born charges with their ground state (6 atoms, 72 k-points): 81 s on 16 vCPUs (AMD EPYC).", "Our DFT code, r²SCAN DFPT Γ-point phonons with their ground state (6 atoms, 72 k-points): 6.0 min on 16 vCPUs (AMD EPYC).", "pydefect, finite-size charge corrections, 12 runs: 2 to 3 s each on 4 vCPUs, summing to 25 s.", "Its runs, timed or not, include those on the perfect crystal, and the semilocal search for the defect's structures."]}}